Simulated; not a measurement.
{"formula": "Ba3CaCuSi6O17", "space_group": "Ama2", "property": "relaxed structure and formation energy", "method": {"name": "r²SCAN", "program": "dft", "known_error": "On oxides and halides in our tests, it missed measured formation enthalpies by 0.07 eV per atom and volumes by 1% on average. Its competing phases and elements may have used any of our builds. Put on one zero, their energies agreed within 0.13 meV per atom in nine of ten, but about one magnetic run in fifty ended in another state."}, "notes": ["A learned potential took the relaxation's first steps, and DFT finished it. No distortion of lower symmetry was looked for, except any that an order of spins or orbitals brings, so the crystal may be unstable against one.", "The hull is built from a list of measured and predicted phases of these elements, in the same method. Most of those were relaxed by a learned potential and then loosely by DFT, which in a few left the potential's cell as it was.", "In our tests the cohesive energies of 22 transition metals missed by 0.4 eV per atom on average, and a compound carries its elements' errors in proportion.", "A label such as Ba1 counts that element's sites, in the structure's order.", "Our list of phases has no other structure of this formula, so none was compared.", "The relaxed crystal is itself among the listed phases, one from the Materials Project.", "r²SCAN can choose the wrong magnetic order, or give one to a crystal that really has none."], "caution": "Some of these results are doubtful; see the notes after them.", "structure": {"cell": {"a": 16.082, "b": 7.091, "c": 14.411}, "sites": [["Ba", "4b", 0.25, 0.0331, 0], ["Ba", "8c", 0.113, 0.2583, 0.2541], ["Ca", "4a", 0, 0, 0.0086], ["Cu", "4a", 0, 0, 0.5317], ["Si", "4b", 0.25, 0.0198, 0.4218], ["Si", "4b", 0.25, 0.0386, 0.6271], ["Si", "8c", 0.089, 0.2653, 0.8797], ["Si", "8c", 0.0942, 0.2838, 0.6665], ["O", "4b", 0.25, 0.1288, 0.5224], ["O", "4b", 0.25, 0.1735, 0.343], ["O", "4b", 0.25, 0.3163, 0.1352], ["O", "8c", 0.0056, 0.3054, 0.9387], ["O", "8c", 0.0096, 0.193, 0.6268], ["O", "8c", 0.0743, 0.3507, 0.7745], ["O", "8c", 0.1081, 0.0443, 0.8844], ["O", "8c", 0.1203, 0.4667, 0.6092], ["O", "8c", 0.1671, 0.1226, 0.678], ["O", "8c", 0.1692, 0.3806, 0.923]], "relaxed_in": "r²SCAN", "before_relaxation": {"source": "a calculated one from the Materials Project", "space_group": "Ama2", "cell": {"a": 16.297, "b": 7.182, "c": 14.602}, "sites": [["Ba", "4b", 0.25, 0.0305, 0], ["Ba", "8c", 0.1136, 0.259, 0.2537], ["Ca", "4a", 0, 0, 0.0085], ["Cu", "4a", 0, 0, 0.5316], ["Si", "4b", 0.25, 0.0202, 0.4215], ["Si", "4b", 0.25, 0.0369, 0.6271], ["Si", "8c", 0.0899, 0.2649, 0.8788], ["Si", "8c", 0.0947, 0.2831, 0.6659], ["O", "4b", 0.25, 0.1251, 0.5226], ["O", "4b", 0.25, 0.1793, 0.3458], ["O", "4b", 0.25, 0.3157, 0.1364], ["O", "8c", 0.0072, 0.3047, 0.9388], ["O", "8c", 0.01, 0.1933, 0.6267], ["O", "8c", 0.075, 0.35, 0.7737], ["O", "8c", 0.1087, 0.0447, 0.8832], ["O", "8c", 0.1209, 0.4656, 0.609], ["O", "8c", 0.1673, 0.1218, 0.6773], ["O", "8c", 0.1698, 0.3812, 0.9214]]}}, "values": {"formation_energy_eV_per_atom": -3.027, "energy_above_hull_meV_per_atom": 9, "cohesive_energy_eV_per_atom": 6.18, "band_gap_eV": 2.01, "gap_is_direct": false, "least_direct_gap_eV": 2.8, "density_g_per_cm3": 3.86, "volume_Å3_per_atom": 14.67, "magnetic_order": "ferromagnetic", "kind_of_order_is_decided_in_this_method": false, "net_moment_μB_per_formula_unit": 1.0, "dimensions_of_bonding": 3, "is_polar": true, "nearest_neighbours_Å": {"Si–O": 1.57, "Cu–O": 1.93, "Ca–O": 2.39, "Ba–O": 2.62}, "neighbours": {"Ba1": "9 O (8 at 2.66 to 3.00 and 1 at 3.41 Å)", "Ba2": "9 O at 2.62 to 3.30 Å [1 more O at 3.73 Å]", "Ca": "8 O at 2.39 to 2.77 Å", "Cu": "4 O (2 at 1.93 and 2 at 1.94 Å) [CuO₄ square]", "Si1, Si2, Si3 and Si4": "4 O at 1.57 to 1.66 Å [SiO₄ tetrahedron, angles 104 to 117°]", "O1 and O9": "2 Si at 1.63 to 1.65 Å (129 to 142° apart) and 1 Ba at 2.88 to 2.94 Å", "O2": "1 Si at 1.57 Å and 3 Ba (2 at 2.62 and 1 at 3.41 Å)", "O3": "1 Si at 1.58 Å and 3 Ba (1 at 2.80 and 2 at 2.82 Å)", "O4": "1 Si at 1.61 Å, 1 Cu at 1.93 Å (Si–O–Cu 122°), 1 Ca at 2.39 Å and 1 Ba at 3.30 Å", "O5": "1 Si at 1.61 Å, 1 Cu at 1.94 Å (Si–O–Cu 127°), 1 Ba at 2.71 Å and 1 Ca at 2.77 Å", "O6": "2 Si at 1.65 and 1.66 Å (137° apart) and 2 Ba at 2.97 and 3.12 Å", "O7 and O8": "1 Si at 1.59 to 1.60 Å, 1 Ca at 2.43 to 2.52 Å and 2 Ba at 2.66 to 2.94 Å", "O10": "2 Si at 1.63 and 1.65 Å (157° apart) and 1 Ba at 3.00 Å"}, "shortest_distances_of_other_pairs_Å": {"Si–Si": 2.96, "Ca–Si": 3.01, "Cu–Si": 3.1, "Ba–Si": 3.49, "Ca–Cu": 3.56}, "lowest_mixture_of_other_formulas": [{"formula": "BaCuSi2O6", "space_group": "I4_1/acd", "share_of_atoms": 0.357, "formation_energy_eV_per_atom": -2.695, "structure_is_from": "the Materials Project"}, {"formula": "BaCa2Si3O9", "space_group": "P-1", "share_of_atoms": 0.268, "formation_energy_eV_per_atom": -3.273, "structure_is_from": "the Materials Project"}, {"formula": "Ba2Si3O8", "space_group": "P2_1/c", "share_of_atoms": 0.232, "formation_energy_eV_per_atom": -3.201, "structure_is_from": "the Materials Project"}, {"formula": "BaSi2O5", "space_group": "Pnma", "share_of_atoms": 0.143, "formation_energy_eV_per_atom": -3.175, "structure_is_from": "the Materials Project"}], "energy_above_that_mixture_meV_per_atom": 9}, "notes_on_the_results": {"notes": ["Through its 9 O, Ba1 shares edges with 4 Ba, 2 Ca and 4 Si, and corners with 4 Si. Through its 9 O, Ba2 shares edges with 4 Ba, 2 Ca and 4 Si, and corners with 2 Cu and 4 Si. Through its 8 O, Ca shares edges with 6 Ba, 2 Cu and 4 Si. Through its 4 O, Cu shares edges with 2 Ca, and corners with 4 Ba and 4 Si. Through their 4 O, Si1 and Si2 each share edges with 2 Ba, and corners with 2 Ba and 3 Si (Si–O–Si 129 to 157°). Through their 4 O, Si3 and Si4 each share edges with 2 Ba and 1 Ca, and corners with 2 Ba, 1 Cu and 2 Si (Si–O–Si 137 to 157°).", "The formation energy is relative to bcc Ba, fcc Ca, fcc Cu, diamond Si and O₂ molecules.", "The magnetic order is undecided, since the lowest states are too close to rank with confidence. The spins lie 7.1 Å or more apart and hardly couple, so they would be paramagnetic at all but the lowest temperatures.", "The band gap runs from the top of the valence bands at a point near k = (0, 0.43, 0) in the majority spin to the bottom of the conduction bands at the zone-boundary point k = (0, 0, 1) in the other. The least direct gap within one spin lies at the zone-boundary point k = (0, 0, 1). Here k is in the reciprocal axes of the conventional cell.", "Without a U, the gap in r²SCAN of a compound with moments on an open d shell can be several times too narrow."]}, "run_times": {"relaxation_and_ground_state": ["The learned potential PET-MAD, first guess at the structure, which DFT may not use (56 atoms): 18 s on 4 vCPUs (AMD EPYC).", "r²SCAN single point, 16 runs (spin-polarised): from 20 s (56 atoms, 12 k-points, light settings) to 1.9 min (56 atoms, 81 k-points) on 16 vCPUs (AMD EPYC), summing to 10 min.", "r²SCAN single point (56 atoms, 12 k-points, light settings): 35 s on 4 vCPUs (AMD EPYC).", "r²SCAN relaxation (56 atoms, 16 k-points, spin-polarised, 5 steps): 47 s on 16 vCPUs (AMD EPYC).", "r²SCAN single point with band energies, 2 runs (56 atoms, 81 k-points, spin-polarised): 84 s (bands at 11 k-points) and 2.0 min (bands at 33 k-points) on 16 vCPUs (AMD EPYC).", "Together these used 3.9 vCPU-hours."]}}